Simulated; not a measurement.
{"formula": "Ba3Nb2O2(PO4)4", "space_group": "P-1", "property": "point defect", "of": {"defect": "K on Ba's site", "site": ["Ba", "2i", 0.5056, 0.7706, 0.4067]}, "method": {"name": "r²SCAN supercell at one k-point, searched from several starting structures in PBEsol, corrected for its size, and set against HSE06's band edges", "program": "VASP 6.6.1, with our DFT code for the band edges and the permittivity, and pydefect 0.10.1 for the correction", "known_error": "Twenty-four acceptors' levels were 0.26 eV from measured ones on average, and mostly too deep, and localised holes were up to 0.8 eV too deep; formation energies were 0.5 eV off for Schottky and Frenkel pairs, nearly all in halides, and a like calculation of neutral oxygen vacancies was 0.8 eV off."}, "notes": ["Charges from +1 to −1 were calculated, in a supercell of 81 atoms whose images lie 11.1 Å apart. There, at one mean-value k-point, away from Γ, VASP relaxed nine defect structures with PBEsol, and then, with r²SCAN, the best at each charge that the defect held. A relaxation stops, often at its first step in the second functional, once it is predicted to gain under 4 meV more in the first or 8 meV in the second, and that gain is counted. One that runs out of steps may have up to 50 meV left. The size correction (after Kumagai and Oba) uses a static permittivity of 8.2 to 12.4 by axis. Of two sites it is on the one that is lowest at a charge of −1, by 0.02 eV in PBEsol. Its other charges were started only there, and on another site its levels may differ.", "Only the nearest neighbours are listed, so longer bonds may be left out. In such a compound of Nb, HSE06's gap may be too wide as well as too narrow, and the levels' depths err with it. The edges' error also passes into the formation energies of charged states, and of those with a shallow or localised carrier.", "The remaining notes are on the crystal's structure and ground state.", "In a wide-gap oxide of Ti, V, Nb, Ta, Mo or W, the gap in r²SCAN is typically 0 to 15% below the measured edge of absorption, by our tests."], "caution": "Some of these results are doubtful; see the notes after them.", "structure": {"cell": {"a": 4.943, "b": 8.986, "c": 9.564, "alpha": 87.42, "beta": 79.97, "gamma": 78.92}, "sites": [["Ba", "1a", 0, 0, 0], ["Ba", "2i", 0.5056, 0.7706, 0.4067], ["Nb", "2i", 0.2339, 0.6162, 0.7714], ["P", "2i", 0.2034, 0.6306, 0.1396], ["P", "2i", 0.3188, 0.1232, 0.2793], ["O", "2i", 0.034, 0.7525, 0.2406], ["O", "2i", 0.0462, 0.1871, 0.2169], ["O", "2i", 0.0652, 0.4902, 0.1396], ["O", "2i", 0.249, 0.0676, 0.4304], ["O", "2i", 0.232, 0.5691, 0.5956], ["O", "2i", 0.2558, 0.6919, 0.9878], ["O", "2i", 0.4677, 0.2608, 0.2865], ["O", "2i", 0.4881, 0.5718, 0.1913], ["O", "2i", 0.4935, 0.0011, 0.1797]], "relaxed_in": "r²SCAN", "starting_structure": "a measured one from the Crystallography Open Database"}, "values": {"host_band_gap_eV": 4.89, "stable_charges": [0, -1], "further_charges_may_be_stable": true, "transition_levels": [{"charges": "0/-1", "above_valence_band_eV": 1.58, "below_conduction_band_eV": 3.32, "kind": "hole localised at the defect"}], "formation_energy_with_fermi_level_at_valence_band_top_eV": {"0": 1.23, "-1": 2.81}, "formation_energy_with_fermi_level_in_mid_gap_eV": 0.36, "growth_for_these_energies": {"favours_the_defect": "most", "chemical_potentials_from_elements_at_0_K_eV": {"K": -3.31, "Ba": -6.92}, "in_equilibrium_with": ["O₂ gas at 1000 K and 1 bar", "solid Ba₂P₂O₇ from the Materials Project", "solid NbO(PO₄) from the Materials Project", "solid K₃NbO(PO₄)₂ from the Materials Project"]}, "unpaired_electrons": {"0": 1, "-1": 0}, "capture_of_a_carrier": {"charge_before": 0, "captures": "electron", "zero_phonon_line_eV": 3.32, "relaxation_energy_eV": 1.49, "mean_phonon_energy_meV": 71, "huang_rhys_factor": null, "classical_barrier_to_nonradiative_capture_eV": 0.56, "emission_peak_if_radiative_eV": 1.83, "emission_width_at_300_K_eV": 0.82}}, "ground_state": {"method": "r²SCAN", "program": "our DFT code", "energy_above_hull_meV_per_atom": 0, "magnetic_order": "none"}, "notes_on_the_results": {"notes": ["Aligned by the mean electrostatic potential, HSE06's valence-band top lies 0.80 eV below r²SCAN's, and its conduction-band bottom 0.44 eV above r²SCAN's, whose gap is 3.66 eV with the supercell's settings. Unless it is said below, a deep level stays put while those edges move, so its depth changes by that edge's shift.", "At the level (0/−1) the hole is localised on a pair of O that were 2.56 Å apart. Its energy is taken from the orbital that it empties, in the distorted cell with that orbital filled, since r²SCAN would spread it out, and moves with the valence-band top from r²SCAN to HSE06. It isn't known whether the defect can turn positive, since no starting structure put a second hole into the first one's distortion.", "At a charge of −1, it has 8 O at 2.73 to 3.20 Å, where Ba had 9 O at 2.73 to 3.08 Å (of which 1 O is now 3.44 Å away). At a charge of 0 the defect has the localised hole. It is shared by two O, which close from 2.56 to 2.34 Å and hold 54% and 38% of its orbital.", "At a charge of 0 the defect can capture an electron from the conduction-band bottom, which frees 3.32 eV. The atoms then move, by 4.9 amu^½ Å in mass-weighted distance, and give 1.49 eV to phonons, so the emission peaks at 1.83 eV. Of that relaxation, 0.39 eV is the correction for the cell's size, mostly for the ions' polarisation beyond it. The motion and its forces are only those within the cell. By the forces that set off that motion, the phonons' mean energy is 71 meV, and so the Huang–Rhys factor is 21. That makes the band 0.76 eV wide at half its height in the cold, and 0.82 eV at 300 K. The two states' parabolas cross 0.56 eV up, which is the classical barrier to capture without light. Any error in HSE06's gap passes into these energies. Stiff modes rule the phonons' mean energy, and far softer ones the atoms' motion, so that Huang–Rhys factor can't be trusted. The electron is taken from its band's edge, though by this method it first traps itself in this crystal, by 0.99 eV, which would lower the zero-phonon line by as much. In our tests in GaN, this method's emission peaks were 0.15 to 0.9 eV too low.", "By this method a hole also traps itself in the perfect crystal, by 1.08 eV, so no more than the rest of its depth binds it to the defect.", "O₂ is taken as no richer than at 1000 K and 1 bar, and all else is at 0 K. With the Fermi level less than 2.09 eV below the conduction-band bottom its energy is below zero, so it would form until it had pushed the Fermi level back."]}, "run_times": {"this_property": ["Our DFT code, r²SCAN single point (27 atoms, 24 k-points): 17 s on 4 vCPUs (AMD EPYC).", "Our DFT code, HSE06 single point with band energies (27 atoms, 16 k-points, bands at 1 k-point): 2.6 min on 16 vCPUs (AMD EPYC).", "Our DFT code, r²SCAN single point with band energies (27 atoms, 54 k-points, bands at 4 k-points): 11 s on 16 vCPUs (AMD EPYC).", "Our DFT code, r²SCAN DFPT Γ-point phonons, permittivity and Born charges with their ground state (27 atoms, 24 k-points, further k-points of its own for the field's response): 68 s on 16 vCPUs (AMD EPYC).", "pydefect, finite-size charge corrections, 19 runs: 2 to 4 s each on 4 vCPUs (AMD EPYC), summing to 51 s.", "Its runs, timed or not, include those on the perfect crystal, and any on an element, but not those behind its hull of competing phases."]}}